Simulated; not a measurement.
{"material": "amorphous As₁₉Se₈₁", "nominal_atomic_percent": {"As": 19.0, "Se": 81.0}, "how_its_cells_were_made": "A learned potential (a NEP) cooled 6 melts of about 100 atoms (starting temperature 1200 K) at 0.7 K/ps, under 0.3 GPa, and another, PET-MAD, annealed them. VASP, in r²SCAN+rVV10 without spin, then relaxed each glass's atoms and volume at 0 K. The melts were cooled under a load, which was chosen to bring six trial glasses near their measured densities. So fast a quench leaves more disorder than a real glass has, and the composition may really crystallise or unmix.", "cell": "Number 6 of 6. One cell's values scatter about the glass's.", "atoms_in_the_cell": {"As": 18, "Se": 79}, "structure": {"method": "A learned potential's quench, last relaxed in r²SCAN+rVV10 by our DFT code.", "cubic_cell_side_angstrom": 14.349, "positions_angstrom": {"As": [[6.97, 10.39, 13.17], [0.31, 11.5, 4.77], [7.51, 2.22, 9.51], [4.15, 5.73, 10.56], [7.28, 4.1, 1.24], [3.33, 12.59, 9.04], [12.14, 6.61, 7.94], [11.69, 7.42, 13.87], [9.61, 10.31, 11.13], [13.24, 10.95, 12.02], [9.49, 8.64, 7.94], [12.31, 13.23, 2.33], [10.31, 1.03, 8.52], [7.57, 5.57, 11.16], [4.05, 3.93, 2.85], [11.75, 2.77, 14.09], [3.32, 2.72, 10.11], [7.89, 1.36, 4.71]], "Se": [[4.75, 0.57, 4.14], [0.29, 13.02, 2.9], [8.2, 10.27, 9.17], [12.19, 11.01, 1.32], [13.89, 12.71, 10.5], [1.46, 11.14, 8.52], [3.93, 9.22, 2.0], [13.87, 3.98, 5.15], [12.82, 3.57, 10.04], [1.93, 4.54, 1.9], [6.42, 3.35, 11.34], [9.98, 1.8, 1.05], [10.49, 13.07, 9.38], [5.87, 2.21, 5.58], [8.22, 2.51, 14.0], [7.02, 6.22, 5.66], [8.75, 5.46, 8.98], [8.12, 13.64, 6.12], [5.52, 14.02, 13.19], [2.8, 0.33, 7.88], [1.41, 5.34, 5.45], [11.22, 1.98, 4.48], [12.04, 0.1, 5.63], [6.92, 14.21, 9.71], [4.23, 8.49, 14.13], [12.47, 7.32, 1.8], [1.62, 9.8, 1.72], [1.35, 1.63, 9.19], [6.55, 10.62, 4.3], [3.15, 7.88, 10.09], [3.64, 4.5, 8.52], [0.56, 1.1, 0.62], [9.92, 5.78, 14.16], [0.19, 9.13, 11.06], [11.45, 5.29, 2.57], [2.93, 13.47, 11.25], [2.61, 11.48, 12.49], [6.57, 9.72, 6.48], [6.96, 13.92, 0.74], [5.32, 7.76, 6.26], [0.44, 7.81, 12.98], [2.71, 10.13, 6.77], [8.56, 12.08, 12.4], [5.3, 8.86, 9.83], [2.49, 4.36, 11.72], [13.33, 5.97, 12.84], [0.23, 1.58, 12.7], [9.85, 5.12, 11.88], [12.62, 1.78, 8.47], [8.4, 8.62, 12.39], [7.25, 8.89, 2.88], [3.66, 13.05, 1.89], [12.06, 5.45, 4.83], [6.88, 6.13, 14.22], [12.52, 12.22, 8.64], [5.72, 12.02, 1.45], [13.6, 8.21, 6.86], [9.42, 2.95, 5.69], [0.41, 9.32, 3.63], [11.85, 8.88, 5.41], [6.27, 13.63, 7.52], [9.58, 8.76, 2.65], [2.67, 11.81, 5.12], [5.43, 10.73, 11.24], [1.66, 6.36, 3.36], [3.61, 0.28, 0.04], [11.18, 12.64, 4.38], [10.52, 10.39, 6.62], [7.12, 4.69, 7.42], [11.24, 8.16, 9.58], [9.97, 10.45, 0.96], [5.18, 3.01, 0.95], [13.4, 2.68, 1.54], [12.35, 0.86, 12.71], [9.63, 1.97, 10.6], [4.48, 6.17, 14.08], [13.91, 5.38, 9.03], [2.92, 1.93, 3.61], [0.54, 11.86, 13.55]]}}, "density": {"method": "The volume that VASP's r²SCAN+rVV10 gave after the learned potential's quench.", "known_error": "It was about 4% under the measured density in 32 chalcogenide glasses and films.", "g_per_cm3": 4.26}, "thermal_conductivity": {"method": "Calculated by the harmonic theory of Allen and Feldman, in r²SCAN+rVV10 without spin, by our plane-wave PAW DFT code. That relaxed the cell's atoms again at its volume, to 0.003 eV/Å, and found its force constants by perturbation theory, at 300 eV and Γ. They were interpolated to 4×4×4 wavevectors, with the long-ranged forces of the Born charges. A mode's diffusivity sums its couplings to the others by the heat flux, and we gave that sum's delta function a Gaussian's standard deviation of 0.37 meV, which is four spacings of the lower half of the modes. The modes have Bose–Einstein statistics, and the structure is frozen at every temperature. Anharmonicity, the long free paths of sound waves, any electrons' heat and a film's interfaces are left out.", "known_error": "It usually reads low, and it failed its check on changes. For about 35 chalcogenide glasses and films at room temperature, it gave a median of about 0.75 of the measured value, and 0.6 to 1.15 for eight in ten. Most bulk selenides read about 0.7, as did Ge₂Sb₂Te₅, the best-measured film, while one laboratory's films and two Te-rich glasses mostly read high. It followed the changes among bulk Ge–Ga–Se glasses, but among like tellurides it did worse than assuming none. Other temperatures are unchecked, and many such glasses soften or crystallise below 600 K.", "cautions": ["Some of these results are doubtful; see the notes after them."], "at_300_k_w_per_m_k": 0.135, "along_x_y_and_z_at_300_k_w_per_m_k": [0.142, 0.147, 0.116], "by_temperature_w_per_m_k": {"100 K": 0.124, "150 K": 0.13, "200 K": 0.133, "250 K": 0.134, "300 K": 0.135, "400 K": 0.136, "500 K": 0.136, "600 K": 0.136}, "notes_on_the_results": {"cautions": ["In this cell, some interpolated modes away from Γ are imaginary, and are left out."]}}, "dielectric_response": {"method": "Perturbation theory in r²SCAN+rVV10 by our DFT code, on one shifted k-point, with the ions' part from the harmonic modes at Γ. One soft mode can dominate that part in a cell.", "known_error": "These weren't checked against measurements, and defect levels in a quenched cell's gap can inflate them. In 99 chalcogenide cells the electronic constant was a median 6% above that of a method in VASP, and the static one 9%.", "electronic_dielectric_constant": 7.47, "static_dielectric_constant": 9.46, "mean_born_charges_e": {"As": 1.5, "Se": -0.34}}, "run_times": ["r²SCAN+rVV10 relaxation, perturbation theory with a field and Allen–Feldman sums in our DFT code (97 atoms): 1,057 s on 16 vCPUs (AMD EPYC)."]}